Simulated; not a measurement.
{"material": "Hf0.5Zr0.5O2 with In on 12.5% of the cation sites and compensating vacancies on 3.12% of the O sites, stress-free", "series": ["Hf0.5Zr0.5O2 with 4 X on cation sites and 2 anion vacancies, in a cell of 32 formula units, stress-free: the element X changes", "Hf0.5Zr0.5O2 with 2n In on cation sites and n anion vacancies, in a cell of 32 formula units, stress-free: the number n changes", "Fluorite oxides with 4 In on cation sites and 2 anion vacancies, in a cell of 32 formula units, stress-free: the host changes"], "method": "Plane-wave PAW DFT in our DFT code, with static nuclei, in a neutral periodic cell of 32 formula units, Hf14Zr14In4O62. Structures were searched with the learned potential PET-MAD, which also proposed the steps, and relaxed on r²SCAN+rVV10's forces at the k-point (¼, ¼, ¼). Values in r²SCAN, PBEsol and LDA are each relaxed again in that functional, on its own lattice, and HSE06's are single points on the r²SCAN+rVV10 structures. Energies, gaps and charges are taken on four k-points that include Γ, after a search for lower electronic states, which also tries spin in the main method, and in the others if the gap is narrow. A gap is between the last filled and the first empty level there, a defect's included. The smooth cutoff is centred at 570 eV, or 510 eV in HSE06. The cell's edges are free and its angles held, but for the monoclinic phase's own. The polar phase's long axis is a, its polar and spacer layers alternate along b, and its polar axis is c. Space groups are those of the pure oxides. Each phase was tested for a plateau by relaxing its atoms further, towards 0.001 eV/Å, and then its cell if they moved, and any fall of over 0.5 meV per formula unit was kept. The cations are in one fixed quasi-random arrangement. Coordinations are Hoppe's effective ones, with their weighted bond lengths. PET-MAD tried each compensating vacancy or guest anion on each site in turn, separately in each stress-free phase. With several such vacancies that reaches only a few of their arrangements, so a phase's lowest one may lie several to tens of meV per formula unit under the one that is given. The search for the tetragonal phase leans against forms in which Hf and Zr lose their eighth bond, and of two searches for a sevenfold phase, one that keeps it whole is preferred to one that half collapses. Two cells' levels are lined up by the mean electrostatic potential at their O atoms. There is no vibrational, surface or interface energy.", "known_errors": ["The checks against measurements give mean differences, for r²SCAN+rVV10 unless another method is named. Our marks were set beforehand. A value's is in brackets, and changes between compositions or stresses have to be within 50% of their size, with 80% going the right way.", "The polar phase's lattice constants, against measured ones of HfO2 with Ce, Y or Zr and of ZrO2: 0.6% off on 16 values (mark 1%). This met our marks.", "The HSE06 gap, against a film of Hf0.5Zr0.5O2: 6% too high on 1 value (mark 10%). This met our marks.", "The tetragonal phase's energy over the monoclinic's at 0 K, against the heats of that change in hot HfO2 and ZrO2: 28% too high on 2 values (mark 30%); the change is 98% off. This missed our marks.", "Whether the dopants with which one lab found a high remanent polarisation (Y, La, Sr, Ba, Nd, Sm and Er) favour polar over monoclinic HfO2, at 6.25%, more than those with a low one (Al, Ga, In, Mg, Co and Ni): 42 of 42 pairs go the right way. This met our marks. The order within either group wasn't tested.", "Which way HfO2's phases move with more Y, Sr, Ba, Mg or Ce, against experiment: 5 of 6 go the right way. This met our marks. The wrong one is Mg's.", "Other dopants weren't checked, nor the effects of vacancies or strain.", "VASP's r²SCAN+rVV10 differs by 6% on 23 energies (of 36 meV per formula unit on average).", "In undoped crystals, on 33 energies (of 47 meV per formula unit on average), the differences from the RPA are 6% for r²SCAN+rVV10, 33% for r²SCAN, 13% for PBEsol, 35% for LDA and 50% for HSE06.", "A doped cell's stress-free phases are searched twice, the second time harder. So a lower form may remain.", "Another quasi-random arrangement of the dopants changed 84 energies between phases by 24% on average, and 28 meV per formula unit at most."], "energy_over_the_polar_phase_meV_per_formula_unit": {"monoclinic (P2₁/c)": {"r²SCAN+rVV10": -30.8, "r²SCAN": -47.3, "PBEsol": -46.2, "LDA": -31.9, "HSE06": -60.2, "methods_agree_on_the_sign": "yes"}, "antipolar orthorhombic (Pbca)": {"r²SCAN+rVV10": -13.1, "r²SCAN": -9.2, "PBEsol": -8.4, "LDA": -8.2, "HSE06": -5.7, "methods_agree_on_the_sign": "yes"}, "tetragonal (P4₂/nmc)": {"r²SCAN+rVV10": 9.2, "r²SCAN": 6.8, "PBEsol": 8.4, "LDA": -2.1, "HSE06": 12.2, "methods_agree_on_the_sign": "no"}}, "lowest_of_these": {"r²SCAN+rVV10": "monoclinic", "r²SCAN": "monoclinic", "PBEsol": "monoclinic", "LDA": "monoclinic", "HSE06": "monoclinic"}, "r²SCAN+rVV10_over_the_polar_phase_in_two_other_quasi_random_arrangements_searched_once_meV_per_formula_unit": [{"monoclinic": -24.3, "antipolar": -7.7, "tetragonal": 21.2}, {"monoclinic": -38.2, "antipolar": -3.4, "tetragonal": 16.6}], "changes": {"from": "Hf0.5Zr0.5O2, stress-free", "the monoclinic (P2₁/c) phase's energy over the polar phase's, in meV per formula unit": {"r²SCAN+rVV10": 8.1, "r²SCAN": 8.4, "PBEsol": 10.2, "LDA": 12.3, "HSE06": 5.4, "methods_agree_on_the_sign": "yes"}, "the antipolar orthorhombic (Pbca) phase's energy over the polar phase's, in meV per formula unit": {"r²SCAN+rVV10": 3.7, "r²SCAN": 3.8, "PBEsol": 5.6, "LDA": 7.7, "HSE06": 4.8, "methods_agree_on_the_sign": "yes"}, "the tetragonal (P4₂/nmc) phase's energy over the polar phase's, in meV per formula unit": {"r²SCAN+rVV10": -44.7, "r²SCAN": -49.6, "PBEsol": -42.1, "LDA": -41.3, "HSE06": -42.0, "methods_agree_on_the_sign": "yes"}, "the polar phase's gap, in eV": {"r²SCAN+rVV10": -0.91, "r²SCAN": -0.88, "PBEsol": -0.87, "LDA": -0.6, "HSE06": -0.96, "methods_agree_on_the_sign": "yes"}, "the polar phase's last filled and first empty levels, in eV": {"HSE06": [0.06, -0.9]}}, "phases": {"polar orthorhombic (Pca2₁)": {"search": "PET-MAD relaxed 171 starts, of which 171 kept this phase, and r²SCAN+rVV10 refined 18.", "r²SCAN+rVV10": {"a_b_c_A": [5.239, 5.057, 5.101], "volume_per_cation_site_A3": 33.78, "by_element": {"In": {"coordination": 6.1, "bond_A": 2.182, "bader_charge_e": 2.0}, "Hf": {"coordination": 6.6, "bond_A": 2.128, "bader_charge_e": 2.73}, "Zr": {"coordination": 6.5, "bond_A": 2.139, "bader_charge_e": 2.68}, "O": {"coordination": 3.4, "bond_A": 2.139, "bader_charge_e": -1.35}}, "mean_anion_shifts_from_fluorite_A": {"tetragonal_along_a": 0.315, "polar_along_c": 0.228, "antipolar_along_c": 0.23}, "rms_shift_from_the_pure_phase_A": 0.17}, "r²SCAN": {"a_b_c_A": [5.258, 5.068, 5.114]}, "PBEsol": {"a_b_c_A": [5.235, 5.053, 5.096]}, "LDA": {"a_b_c_A": [5.164, 5.024, 5.051]}, "gap_eV": {"r²SCAN+rVV10": 3.67, "r²SCAN": 3.7, "PBEsol": 3.16, "LDA": 3.45, "HSE06": 4.76}, "lowest_sites_found": [{"what": "anion vacancy", "bonded_sites": ["Hf", "In", "Zr"], "nearest_dopant_A": 2.0, "nearest_vacancy_A": 5.8}, {"what": "anion vacancy", "bonded_sites": ["In", "Zr", "Zr"], "nearest_dopant_A": 2.2, "nearest_vacancy_A": 5.8}]}, "monoclinic (P2₁/c)": {"search": "PET-MAD relaxed 171 starts, of which 171 kept this phase, and r²SCAN+rVV10 refined 18.", "r²SCAN+rVV10": {"a_b_c_A": [5.308, 5.147, 5.185], "angles_deg": [90.0, 90.0, 99.0], "volume_per_cation_site_A3": 34.98, "by_element": {"In": {"coordination": 5.9, "bond_A": 2.169, "bader_charge_e": 2.0}, "Hf": {"coordination": 6.5, "bond_A": 2.118, "bader_charge_e": 2.71}, "Zr": {"coordination": 6.6, "bond_A": 2.138, "bader_charge_e": 2.68}, "O": {"coordination": 3.4, "bond_A": 2.133, "bader_charge_e": -1.35}}}, "r²SCAN": {"a_b_c_A": [5.329, 5.165, 5.191], "angles_deg": [90.0, 90.0, 99.2]}, "PBEsol": {"a_b_c_A": [5.308, 5.147, 5.182], "angles_deg": [90.0, 90.0, 99.3]}, "LDA": {"a_b_c_A": [5.258, 5.103, 5.144], "angles_deg": [90.0, 90.0, 99.3]}, "gap_eV": {"r²SCAN+rVV10": 4.01, "r²SCAN": 4.06, "PBEsol": 3.51, "LDA": 3.52, "HSE06": 5.13}, "last_filled_and_first_empty_levels'_shifts_from_the_polar_phase_eV": {"HSE06": [-0.04, 0.33]}, "lowest_sites_found": [{"what": "anion vacancy", "bonded_sites": ["Hf", "In", "Zr"], "nearest_dopant_A": 2.1, "nearest_vacancy_A": 8.5}, {"what": "anion vacancy", "bonded_sites": ["Hf", "Hf", "In"], "nearest_dopant_A": 2.1, "nearest_vacancy_A": 8.5}]}, "antipolar orthorhombic (Pbca)": {"search": "PET-MAD relaxed 171 starts, of which 171 kept this phase, and r²SCAN+rVV10 refined 18.", "r²SCAN+rVV10": {"a_b_c_A": [5.237, 5.05, 5.069], "volume_per_cation_site_A3": 33.52, "by_element": {"In": {"coordination": 6.0, "bond_A": 2.175, "bader_charge_e": 1.99}, "Hf": {"coordination": 6.6, "bond_A": 2.122, "bader_charge_e": 2.72}, "Zr": {"coordination": 6.7, "bond_A": 2.146, "bader_charge_e": 2.69}, "O": {"coordination": 3.4, "bond_A": 2.138, "bader_charge_e": -1.35}}}, "r²SCAN": {"a_b_c_A": [5.248, 5.064, 5.085]}, "PBEsol": {"a_b_c_A": [5.231, 5.047, 5.068]}, "LDA": {"a_b_c_A": [5.189, 5.006, 5.025]}, "gap_eV": {"r²SCAN+rVV10": 4.1, "r²SCAN": 4.12, "PBEsol": 3.55, "LDA": 3.61, "HSE06": 5.2}, "last_filled_and_first_empty_levels'_shifts_from_the_polar_phase_eV": {"HSE06": [-0.13, 0.32]}, "lowest_sites_found": [{"what": "anion vacancy", "bonded_sites": ["Hf", "Hf", "In", "In"], "nearest_dopant_A": 2.2, "nearest_vacancy_A": 5.7}, {"what": "anion vacancy", "bonded_sites": ["Hf", "Hf", "In", "Zr"], "nearest_dopant_A": 2.2, "nearest_vacancy_A": 5.7}]}, "tetragonal (P4₂/nmc)": {"search": "PET-MAD relaxed 203 starts, of which 202 kept this phase, and r²SCAN+rVV10 refined 18.", "r²SCAN+rVV10": {"a_b_c_A": [5.17, 5.085, 5.074], "volume_per_cation_site_A3": 33.34, "by_element": {"In": {"coordination": 6.1, "bond_A": 2.189, "bader_charge_e": 2.0}, "Hf": {"coordination": 6.6, "bond_A": 2.14, "bader_charge_e": 2.73}, "Zr": {"coordination": 6.7, "bond_A": 2.153, "bader_charge_e": 2.69}, "O": {"coordination": 3.4, "bond_A": 2.15, "bader_charge_e": -1.35}}, "rms_shift_from_the_pure_phase_A": 0.16, "share_of_Hf_and_Zr_with_eight_bonds_of_those_that_vacancies_allow": 0.95}, "r²SCAN": {"a_b_c_A": [5.192, 5.12, 5.097]}, "PBEsol": {"a_b_c_A": [5.162, 5.08, 5.069]}, "LDA": {"a_b_c_A": [5.1, 5.038, 5.029]}, "gap_eV": {"r²SCAN+rVV10": 3.77, "r²SCAN": 3.77, "PBEsol": 3.2, "LDA": 3.25, "HSE06": 4.84}, "last_filled_and_first_empty_levels'_shifts_from_the_polar_phase_eV": {"HSE06": [-0.07, 0.01]}, "lowest_sites_found": [{"what": "anion vacancy", "bonded_sites": ["Hf", "In", "In", "Zr"], "nearest_dopant_A": 2.1, "nearest_vacancy_A": 3.3}, {"what": "anion vacancy", "bonded_sites": ["Hf", "In", "Zr", "Zr"], "nearest_dopant_A": 2.1, "nearest_vacancy_A": 3.3}]}, "non-polar orthorhombic (Pbcn)": {"search": "PET-MAD relaxed 219 starts, of which 191 kept this phase, and r²SCAN+rVV10 refined 18.", "not_found": "In r²SCAN+rVV10 it relaxed to a structure nearer to the tetragonal phase. It ended 0.34 Å rms from the pure tetragonal phase, with 2 atoms over 0.7 Å from its sites, and 26% of the way to the antipolar phase. That end lies at +0.5 meV per formula unit from the polar phase."}}, "r²SCAN+rVV10_structure_of_the_polar_phase": {"cell_A": [[10.478, 0.0, 0.0], [0.0, 10.113, 0.0], [0.0, 0.0, 10.201]], "fractional_positions": {"In": "0.0199 0.0023 0.0025; 0.2302 0.5111 0.2663; 0.5128 0.5062 0.4988; 0.4878 0.7343 0.7323", "Hf": "0.0165 0.0107 0.4946; 0.9821 0.2379 0.7462; 0.0113 0.5080 0.5045; 0.9820 0.7400 0.2496; 0.2655 0.2430 0.5007; 0.2608 0.7427 0.4991; 0.5103 0.2504 0.2718; 0.4860 0.2424 0.7523; 0.5131 0.5138 0.9925; 0.4853 0.7406 0.2461; 0.7296 0.0074 0.7534; 0.7694 0.2440 0.9977; 0.7676 0.2399 0.5008; 0.7637 0.7422 0.9936", "Zr": "0.9875 0.2423 0.2474; 0.0131 0.5050 0.9986; 0.9828 0.7463 0.7496; 0.2434 0.0098 0.2506; 0.2335 0.0064 0.7416; 0.2585 0.2371 0.9847; 0.2338 0.5097 0.7458; 0.2469 0.7352 0.0060; 0.5188 0.0270 0.0240; 0.5135 0.0024 0.5035; 0.7453 0.0023 0.2545; 0.7301 0.5112 0.2438; 0.7345 0.5077 0.7485; 0.7645 0.7402 0.4986", "O": "0.1470 0.1373 0.1235; 0.1213 0.1467 0.3712; 0.1304 0.1458 0.6196; 0.1191 0.1458 0.8680; 0.0949 0.3923 0.1688; 0.1746 0.4093 0.4438; 0.0648 0.4103 0.6830; 0.1867 0.4127 0.9279; 0.1248 0.6424 0.1277; 0.1058 0.6481 0.3827; 0.1323 0.6474 0.6278; 0.1077 0.6381 0.8762; 0.0864 0.8953 0.1793; 0.1835 0.9131 0.4233; 0.0667 0.9092 0.6668; 0.1864 0.8952 0.9070; 0.3921 0.1630 0.1324; 0.3731 0.1117 0.3765; 0.3849 0.1125 0.6258; 0.3690 0.0929 0.8827; 0.4082 0.3570 0.4005; 0.3162 0.3381 0.6789; 0.4251 0.3489 0.9228; 0.3811 0.6079 0.1213; 0.3581 0.6278 0.3650; 0.3739 0.6006 0.6163; 0.3638 0.6330 0.8751; 0.3488 0.8750 0.1246; 0.4262 0.8502 0.4108; 0.3221 0.8489 0.6640; 0.6453 0.1456 0.1329; 0.6225 0.1363 0.3845; 0.6363 0.1458 0.6322; 0.6134 0.1506 0.8856; 0.5587 0.4113 0.1662; 0.6672 0.3872 0.4033; 0.5686 0.4035 0.6813; 0.6822 0.4115 0.9294; 0.6302 0.6485 0.1188; 0.6157 0.6466 0.3662; 0.6392 0.6362 0.6175; 0.6151 0.6461 0.8710; 0.5734 0.9167 0.1885; 0.6830 0.9071 0.4315; 0.5665 0.9133 0.6789; 0.6569 0.9062 0.9320; 0.8898 0.1084 0.1250; 0.8705 0.1097 0.3758; 0.8834 0.1038 0.6221; 0.8582 0.1126 0.8695; 0.8259 0.3480 0.1705; 0.9279 0.3444 0.4238; 0.8202 0.3438 0.6700; 0.9343 0.3395 0.9234; 0.8811 0.6062 0.1233; 0.8617 0.6034 0.3744; 0.8852 0.6101 0.6261; 0.8629 0.6058 0.8752; 0.8204 0.8404 0.1711; 0.9290 0.8477 0.4190; 0.8137 0.8426 0.6791; 0.9213 0.8439 0.9220"}}, "notes_on_the_results": {"doubts": ["Of the Hf and Zr that could have eight bonds in the tetragonal cell, fewer keep them in r²SCAN (43%) than in r²SCAN+rVV10 (95%). So that cell has distorted there, and part of the difference between the functionals is one of structure."]}, "run_times": ["one phase's search with PET-MAD, and its r²SCAN+rVV10 relaxations in our DFT code, 20 runs (94 atoms): 591 to 9,587 s each on 8 vCPUs (AMD EPYC, Intel Xeon).", "tighter r²SCAN+rVV10 relaxations of the phases in our DFT code, 12 runs (94 atoms): 62 to 284 s each on 8 vCPUs (AMD EPYC, Intel Xeon).", "r²SCAN+rVV10 single points in our DFT code, with a search for lower electronic states and Bader charges (94 atoms): 1,950 s on 8 vCPUs (Intel Xeon).", "the phases, bands and saddle relaxed again in r²SCAN, in our DFT code, with steps from PET-MAD (94 atoms): 1,530 s on 8 vCPUs (Intel Xeon).", "tighter r²SCAN relaxations of the phases in our DFT code (94 atoms): 296 s on 8 vCPUs (AMD EPYC).", "r²SCAN single points in our DFT code, with a search for lower electronic states (94 atoms): 1,639 s on 8 vCPUs (Intel Xeon).", "the phases, bands and saddle relaxed again in PBEsol, in our DFT code, with steps from PET-MAD (94 atoms): 1,546 s on 8 vCPUs (Intel Xeon).", "tighter PBEsol relaxations of the phases in our DFT code (94 atoms): 230 s on 8 vCPUs (AMD EPYC).", "PBEsol single points in our DFT code, with a search for lower electronic states (94 atoms): 166 s on 8 vCPUs (AMD EPYC).", "the phases, bands and saddle relaxed again in LDA, in our DFT code, with steps from PET-MAD (94 atoms): 1,451 s on 8 vCPUs (Intel Xeon).", "tighter LDA relaxations of the phases in our DFT code (94 atoms): 331 s on 8 vCPUs (Intel Xeon).", "LDA single points in our DFT code, with a search for lower electronic states (94 atoms): 252 s on 8 vCPUs (Intel Xeon).", "HSE06 single points in our DFT code, with a search for lower electronic states (94 atoms): 2,913 s on 16 vCPUs (AMD EPYC).", "r²SCAN+rVV10 single points in our DFT code, with a search for lower electronic states, 2 runs (94 atoms): 188 to 735 s each on 16 vCPUs (Intel Xeon)."]}